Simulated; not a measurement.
{"formula": "Sc6CSb2", "space_group": "Fm-3m", "property": "electric field gradients and quadrupole couplings", "method": {"name": "r²SCAN", "program": "dft", "known_error": "In our tests on 74 crystals, none a known magnet or with a U, 83 quadrupole couplings lay typically 10% from the measured ones, but small ones can be far off, and in four salts with nearly degenerate d orbitals Fe's Mössbauer splittings were mostly 1.6 to 3 times too large."}, "notes": ["The gradients are for atoms at rest. Vzz is the tensor's principal value of largest size. A coupling is the size of eQVzz/h, for the isotope's tabulated quadrupole moment Q (Stone, IAEA, INDC(NDS)-0833, 2021).", "Spin–orbit coupling is left out, which can move the gradients at and beside Sb. In our tests it moved some heavy elements' by next to nothing, and Bi's in Bi₂Se₃ by over half.", "The gradients are those of the magnetic state, whose order, uneven filling of the orbitals or slight distortion can give a site a gradient or an asymmetry that the structure's symmetry forbids. Where it makes a site's atoms differ, the largest is given. An NQR line leaves out the hyperfine field of that order, which would split it."], "caution": "The crystal's structure or ground state is in some doubt; see the notes after the results.", "values": {"sites": {"Sc": {"Vzz_1e21_V_per_m2": -8.36, "asymmetry": 0.0, "Vzz_axis": "along ⟨100⟩ (towards a neighbouring C)", "isotope": "45Sc", "quadrupole_coupling_size_MHz": 44.5, "highest_NQR_line_MHz": 9.53}, "C": {"Vzz_1e21_V_per_m2": 0.0}, "Sb": {"Vzz_1e21_V_per_m2": 0.0}}}, "structure": {"cell": {"a": 9.017}, "sites": [["Sc", "24e", 0.2496, 0, 0], ["C", "4a", 0, 0, 0], ["Sb", "8c", 0.25, 0.25, 0.25]], "relaxed_in": "r²SCAN", "starting_structure": "a calculated one from the Alexandria database"}, "ground_state": {"method": "r²SCAN", "program": "dft", "energy_above_hull_meV_per_atom": 76, "magnetic_order": "ferromagnetic", "kind_of_order_is_decided_in_this_method": false}, "notes_on_the_results": {"notes": ["Among the atoms of Sc, Vzz lies along 3 different directions.", "The remaining notes are on the crystal's structure and ground state.", "The magnetic order is undecided, since the lowest states are too close to rank with confidence. DFT often gives a metal weak moments that the real one lacks, so this one's may not be real."]}, "run_times": {"this_property": ["r²SCAN single point with electric field gradients (9 atoms, 13×13×13 k-mesh, spin-polarised): 28 s on 16 vCPUs (AMD EPYC).", "r²SCAN single point with electric field gradients (9 atoms, 1,024 k-points, spin-polarised): 69 s on 4 vCPUs (Intel Xeon).", "Together these used 12 vCPU-minutes."]}}